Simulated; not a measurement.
{"formula": "SmNiSi3", "space_group": "Cmmm", "property": "plasma frequency and Fermi velocity", "method": {"name": "r²SCAN", "program": "Our DFT code and BoltzTraP2 26.3.1", "known_error": "In our tests on 28 metals, its plasma frequencies missed the measured ones by 13% in the median and were mostly too high, most of all in the magnets Fe and FeSn, at 1.7 and 2.6 times the measured."}, "notes": ["BoltzTraP2 interpolated the bands from 585 irreducible k-points. The sums over the Fermi surface are at 300 K, without spin–orbit coupling. The plasma frequency is Drude's, unscreened. All electrons are taken to have one mean free path λ, which isn't calculated. Correlations that make electrons heavier are left out.", "The remaining notes are on the crystal's structure and ground state.", "Sm is calculated as trivalent, with its 4f electrons held in the core, so their moment and levels are left out. Its PAW file is pslibrary's, regenerated with an added f projector that was set by agreement with VASP."], "structure": {"cell": {"a": 3.962, "b": 21.091, "c": 4.008}, "sites": [["Sm", "4i", 0, 0.1683, 0], ["Ni", "4j", 0, 0.3914, 0.5], ["Si", "4i", 0, 0.4442, 0], ["Si", "4j", 0, 0.0558, 0.5], ["Si", "4j", 0, 0.2826, 0.5]], "relaxed_in": "r²SCAN", "starting_structure": "a calculated one from the Materials Project"}, "values": {"plasma_frequency_eV": 3.99, "rms_fermi_velocity_1e5_m_per_s": 6.41, "resistivity_times_mean_free_path_1e-16_ohm_m2": 21.1, "lowest_plasma_frequency_eV": 2.56, "highest_plasma_frequency_eV": 4.68, "resistivity_times_mean_free_path_along_best_axis_1e-16_ohm_m2": 15.8, "resistivity_times_mean_free_path_along_worst_axis_1e-16_ohm_m2": 48.2}, "ground_state": {"method": "r²SCAN", "program": "our DFT code", "energy_above_hull_meV_per_atom": 0, "magnetic_order_without_4f_moments": "none"}, "notes_on_the_results": {"notes": ["The plasma frequency is 4.68 eV along a, 4.40 along c and 2.56 along b, with a root mean square of 3.99. On their own k-mesh, these sums have 0.25 states per eV and atom at the Fermi level.", "The resistivity times λ is 15.8 × 10⁻¹⁶ Ω m² along a, 17.1 along c and 48.2 along b, with a harmonic mean of 21.1."]}, "run_times": {"this_property": ["Our DFT code, r²SCAN single point with band energies, 5 runs (10 atoms, 280 k-points): from 8 s (bands at 96 k-points) to 19 s (bands at 585 k-points) on 16 vCPUs (AMD EPYC), summing to 63 s.", "BoltzTraP2, band interpolation and Boltzmann transport, 3 runs (10 atoms, 5 bands): from 4 s (96 irreducible k-points) to 8 s (239 irreducible k-points) on 4 vCPUs (AMD EPYC), summing to 18 s.", "Together these used 18 vCPU-minutes."]}}